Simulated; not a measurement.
{"formula": "CsK2Na3Cl6", "space_group": "C2/m", "property": "orbital make-up of the electronic states", "method": {"name": "r²SCAN+rVV10, with Löwdin's projections of the states", "program": "our DFT code", "known_error": "In our tests on 61 crystals, our DFT code and VASP agreed within 0.05 eV on a centre and 1 point on a share nine times in ten, but another choice of orbitals often changes a share by 10 to 60% of itself, and typically moves a centre by 0.1 eV, or by 0.3 for an early metal's d and 0.7 for a metal's p."}, "notes": ["Our DFT code projects the states on free atoms' orbitals, made orthogonal by Löwdin's method, and our own script averages over energy, so counts and shares are approximate.", "A shell's centre is the mean energy of the middle 80% of its filled states, over all its element's atoms, and its marks are the means around their 10% and 90% points. Its count includes its share of the bonds, so a formally empty shell has one too.", "Energies are from the valence-band top, and states are counted down to −17 eV. A shell may have gaps between its marks, so its centre is a mean and needn't be a level. Weight in a distant band can pull a mark far out, and the centre too.", "The shares of the highest filled and the lowest empty state are means over any states that are degenerate with them. Those within 0.3 eV can differ, since a flatter band nearby can outweigh that state.", "The empty d shell of Cs isn't projected on, so the other atoms' shares take in part of that weight.", "These states are calculated without spin–orbit coupling, which would split Cs 5p.", "The remaining notes are on the crystal's structure and ground state.", "The gap of a halide in r²SCAN+rVV10 is typically 25 to 35% too narrow, by our tests."], "caution": "Some of these results are doubtful; see the notes after them.", "values": {"filled_shells": {"Cs 5p": {"electrons_per_atom": 6.0, "centre_eV": -5.97, "lower_mark_eV": -6.2, "upper_mark_eV": -5.1}, "K 3p": {"electrons_per_atom": 6.0, "centre_eV": -11.25, "lower_mark_eV": -11.4, "upper_mark_eV": -11.1}, "Cl 3p": {"electrons_per_atom": 5.8, "centre_eV": -0.7, "lower_mark_eV": -1.4, "upper_mark_eV": -0.2}}, "shares_within_0.3_eV_of_the_valence_band_top_percent": {"Cl 3p": 97, "the rest": 3}, "shares_within_0.3_eV_of_the_conduction_band_bottom_percent": {"Cl 3p": 2, "the rest": 98}, "shares_of_the_highest_filled_state_percent": {"Cl 3p": 95, "the rest": 5}, "shares_of_the_lowest_empty_state_percent": {"the rest": 100}}, "structure": {"cell": {"a": 18.741, "b": 4.195, "c": 8.674, "beta": 105.2}, "sites": [["Cs", "2a", 0, 0, 0], ["K", "4i", 0.3329, 0, 0.6656], ["Na", "2c", 0, 0, 0.5], ["Na", "4i", 0.3328, 0, 0.1735], ["Cl", "4i", 0.1619, 0, 0.5952], ["Cl", "4i", 0.1801, 0, 0.0727], ["Cl", "4i", 0.4923, 0, 0.2875]], "relaxed_in": "r²SCAN+rVV10", "starting_structure": "a calculated one from the Alexandria database"}, "ground_state": {"method": "r²SCAN+rVV10", "program": "our DFT code", "energy_above_hull_meV_per_atom": 51, "magnetic_order": "none"}, "notes_on_the_results": {"notes": ["The highest energy at which Cs 5p holds most of the states is −5.64 eV, and the next band begins 4.00 eV above that. The highest energy at which K 3p holds most of the states is −11.04 eV, and the next band begins 4.60 eV above that.", "The rest of the states lies in shells that aren't named, such as most elements' outer s, or in no orbital, as between the atoms. At the conduction-band bottom it is so large that the named shells are a poor description. Most metals' empty p shells aren't projected on, so their neighbours' counts and shares take in part of that weight."]}, "run_times": {"this_property": ["Our DFT code, r²SCAN+rVV10 single point with density of states (12 atoms, 108 k-points, 1,372-point k-mesh for the density of states): 67 s on 16 vCPUs (Intel Xeon)."]}}